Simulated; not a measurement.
{"material": "Mo(110) on CaZrO₃(001) (orthorhombic perovskite structure)", "family": "metal films on oxides and halides", "design": {"metal": "Mo(110)", "substrate": "CaZrO3(001)"}, "interface": "Mo(110) on CaZrO₃(001) (orthorhombic perovskite structure)", "metal_structure": "bcc", "model": "A clean film on a clean face, at 0 K. It is strained to a common cell with at least six of its atoms to a layer, and never to a smaller one or a multiple of that, even where the two lattices match, so it usually meets the face at many different sites. The work of adhesion is the work to part them, or twice the metal's surface energy if that is less. The contact angle follows from it by the Young–Dupré equation.", "method": "r²SCAN+rVV10 with PAW at 450 eV, in the DFT code. The learned potential PET-MAD searched for the face's reconstruction and the film's placing, and DFT relaxed the lowest that it found, with the ceramic's lower half held and the film's outer layers rigid. There is no dipole correction. Each material's crystal and surface energy, and an insulator's band edges, were calculated once beforehand, and aren't among this design's timed runs.", "check_against_measurements": {"summary": "The work of adhesion was compared with published wetting, mostly read at second hand (Harding 1970, Ogino 1973, Li 1992, Gladkikh 2015, and others). Nearly all is of liquid drops, whose works were divided by 0.78, the median ratio of the liquids' measured tensions to the calculated surface energies. On 46 pairs, changes were 0.73 J/m² off, against 0.84 for predicting none, but changes of substrate alone were no better than predicting none, and Fe, Co and Ni on silica came out about 1 J/m² too low. So the least change is supported only for a change of metal. A single contact angle, fitted to all pairs, does better, at 0.60. Pairs that reacted in the laboratory were left out, though some are allowed here, such as Ti on MgO. The angle was not scored, and the height and the barrier are unchecked. Three pairs that were found later, on Y₂O₃ and BaTiO₃, were missed by 0.4 to 0.6 J/m², and leave those figures nearly as they are. Only 16 of the listed crystals were compared, so the rest are unchecked, as are films of Sb, Bi and compounds.", "properties": {"work of adhesion": {"bar": "missed, with an error in a change of 0.73 J/m² where at most 0.45 was allowed, and 73% of signs right where 80% were needed", "least_change_taken_as_resolved": "0.8 J/m²"}}, "failed": {"a work of adhesion's change between two substrates": "an error in a change of 0.68 J/m², against a bar of 0.45 and 0.60 for predicting no change"}}, "known_limit": "The work to part is the strained film's, while the metal's surface energy is the unstrained one. The contact angle, the cap on the work of adhesion and any interface energy therefore mix the two, and may be biased where the strain changes the film's area by over 5%, as it does in this cell. The size of that bias wasn't calculated.", "caution": "Some of these results are doubtful; see the notes after them.", "work_of_adhesion_J_per_m2": 1.94, "work_to_part_J_per_m2": 1.94, "work_to_part_before_sides_relax_J_per_m2": 3.12, "work_to_part_by_PET_MAD_J_per_m2": 1.52, "given_back_as_sides_relax_J_per_m2": {"film": 0.21, "ceramic": 0.97}, "contact_angle_degrees": 115, "metal_surface_energy_J_per_m2": 3.37, "ceramic_surface_energy_mean_of_both_faces_J_per_m2": 1.5, "first_layer_above_highest_ceramic_atom_angstrom": 1.7, "first_layer_to_nearest_ceramic_atom": {"Mo–O": {"least_angstrom": 2.07, "mean_angstrom": 2.4, "film_atoms": 6, "film_atoms_near_the_least": 5, "near_means_within_angstrom": 0.35}, "Mo–Ca": {"least_angstrom": 3.03, "mean_angstrom": 3.47, "film_atoms": 6, "film_atoms_near_the_least": 4, "near_means_within_angstrom": 0.35}, "Mo–Zr": {"least_angstrom": 2.9, "mean_angstrom": 3.36, "film_atoms": 6, "film_atoms_near_the_least": 4, "near_means_within_angstrom": 0.35}}, "in_the_top_angstrom_of_a_cell_of_the_bare_face": "4 O, 2 Ca and 2 Zr", "area_angstrom2": 46.0, "film_principal_strains": [0.057, 0.0378], "angle_as_laid_between_film_shortest_in_plane_bond_and_face_shortest_repeat_degrees": 0.0, "k_mesh": [5, 3, 1], "electron_barrier_with_HSE06_edges_eV": 1.37, "ceramic_HSE06_gap_on_its_mesh_eV": 5.66, "barrier_range_over_the_middle_atoms_eV": 0.59, "barrier_definition": "The bulk's HSE06 conduction edge, lined up on the electrostatic potential at the slab's middle atoms, less the slab's r²SCAN+rVV10 Fermi level. The range is the span of those atoms' line-ups. That span is between single sites of a thin, relaxed slab, and isn't the mean's error. In 173 test designs the innermost atoms alone moved the mean by at most about 0.25 eV.", "bulk_HSE06_and_r2SCAN_edges_seconds_on_16_CPUs": 69, "crystals": ["CaZrO₃ is indexed in Pnma, with a = 5.755 Å, b = 7.991 Å, c = 5.565 Å, as DFT relaxed it. It started from the Crystallography Open Database's entry 1532747, which PET-MAD relaxed first."], "structure_relaxed_by_PET_MAD": {"cell_angstrom": [[5.755, 0.0, 0.0], [0.0, 7.991, 0.0], [0.0, 0.0, 29.451]], "elements": ["O", "O", "O", "Ca", "Zr", "Zr", "Ca", "O", "O", "O", "O", "O", "O", "Ca", "Zr", "Zr", "Ca", "O", "O", "O", "O", "O", "O", "Ca", "Zr", "Zr", "Ca", "O", "O", "O", "O", "O", "O", "Ca", "Zr", "Zr", "Ca", "O", "O", "O", "Mo", "Mo", "Mo", "Mo", "Mo", "Mo", "Mo", "Mo", "Mo", "Mo", "Mo", "Mo", "Mo", "Mo", "Mo", "Mo", "Mo", "Mo", "Mo", "Mo", "Mo", "Mo", "Mo", "Mo"], "positions_angstrom": [[4.909, 3.932, 5.5], [4.909, 0.064, 5.5], [2.657, 5.993, 5.687], [0.242, 1.998, 6.229], [3.162, 7.918, 6.335], [3.162, 4.067, 6.335], [0.3, 5.993, 6.01], [2.628, 1.997, 6.313], [1.221, 4.354, 7.431], [1.222, 7.632, 7.431], [3.927, 4.357, 8.133], [3.927, 7.628, 8.133], [5.479, 1.998, 8.465], [2.573, 5.993, 9.084], [0.063, 0.003, 9.065], [0.062, 3.992, 9.065], [3.201, 1.997, 9.221], [0.223, 5.993, 9.666], [1.729, 3.535, 10.206], [1.729, 0.461, 10.206], [4.618, 3.53, 10.814], [4.616, 0.46, 10.809], [3.127, 5.994, 11.339], [0.294, 1.979, 11.805], [2.913, 0.004, 11.893], [2.912, 3.982, 11.89], [5.516, 5.997, 11.972], [2.624, 2.002, 12.464], [1.199, 4.476, 13.069], [1.182, 7.556, 13.043], [4.075, 4.412, 13.586], [4.052, 7.622, 13.618], [5.57, 1.998, 14.064], [2.616, 5.96, 14.547], [0.027, 8.012, 14.756], [-0.004, 3.961, 14.723], [3.043, 1.898, 14.685], [5.884, 6.01, 15.27], [1.861, 3.712, 15.81], [1.952, 0.044, 15.77], [5.186, 6.342, 17.326], [8.423, 6.63, 17.502], [7.14, 9.074, 17.475], [6.326, 11.715, 17.542], [4.519, 9.188, 17.534], [9.176, 11.677, 17.381], [4.387, 5.084, 19.513], [7.289, 5.138, 19.503], [6.307, 7.738, 19.502], [5.355, 10.449, 19.59], [9.214, 7.782, 19.543], [8.251, 10.448, 19.533], [5.362, 6.441, 21.728], [8.239, 6.441, 21.728], [7.28, 9.104, 21.728], [6.321, 11.768, 21.728], [4.402, 9.104, 21.728], [9.198, 11.768, 21.728], [4.402, 5.109, 23.95], [7.28, 5.109, 23.95], [6.321, 7.772, 23.95], [5.362, 10.436, 23.95], [9.198, 7.772, 23.95], [8.239, 10.436, 23.95]]}, "structure_relaxed_by_DFT": {"cell_angstrom": [[5.755, 0.0, 0.0], [0.0, 7.991, 0.0], [0.0, 0.0, 29.451]], "elements": ["O", "O", "O", "Ca", "Zr", "Zr", "Ca", "O", "O", "O", "O", "O", "O", "Ca", "Zr", "Zr", "Ca", "O", "O", "O", "O", "O", "O", "Ca", "Zr", "Zr", "Ca", "O", "O", "O", "O", "O", "O", "Ca", "Zr", "Zr", "Ca", "O", "O", "O", "Mo", "Mo", "Mo", "Mo", "Mo", "Mo", "Mo", "Mo", "Mo", "Mo", "Mo", "Mo", "Mo", "Mo", "Mo", "Mo", "Mo", "Mo", "Mo", "Mo", "Mo", "Mo", "Mo", "Mo"], "positions_angstrom": [[4.909, 3.932, 5.5], [4.909, 0.064, 5.5], [2.657, 5.993, 5.687], [0.242, 1.998, 6.229], [3.162, 7.918, 6.335], [3.162, 4.067, 6.335], [0.3, 5.993, 6.01], [2.628, 1.997, 6.313], [1.221, 4.354, 7.431], [1.222, 7.632, 7.431], [3.927, 4.357, 8.133], [3.927, 7.628, 8.133], [5.479, 1.998, 8.465], [2.573, 5.993, 9.084], [0.063, 0.003, 9.065], [0.062, 3.992, 9.065], [3.201, 1.997, 9.221], [0.223, 5.993, 9.666], [1.729, 3.535, 10.206], [1.729, 0.461, 10.206], [4.619, 3.525, 10.796], [4.623, 0.466, 10.79], [3.134, 5.989, 11.32], [0.31, 1.99, 11.786], [2.919, -0.003, 11.888], [2.915, 3.985, 11.89], [5.508, 6.007, 11.98], [2.634, 1.998, 12.437], [1.187, 4.477, 13.036], [1.196, 7.532, 13.025], [4.055, 4.402, 13.597], [4.066, 7.598, 13.589], [5.611, 2.002, 14.044], [2.567, 5.964, 14.523], [0.028, 8.043, 14.722], [-0.001, 3.973, 14.709], [3.011, 1.916, 14.661], [5.886, 6.024, 15.257], [1.884, 3.747, 15.728], [1.947, 0.055, 15.713], [5.204, 6.368, 17.282], [8.468, 6.63, 17.478], [7.211, 9.07, 17.446], [6.403, 11.721, 17.522], [4.545, 9.199, 17.478], [9.174, 11.655, 17.361], [4.437, 5.084, 19.489], [7.337, 5.14, 19.467], [6.348, 7.744, 19.474], [5.386, 10.452, 19.537], [9.255, 7.801, 19.5], [8.296, 10.46, 19.517], [5.399, 6.443, 21.646], [8.277, 6.443, 21.646], [7.318, 9.107, 21.646], [6.359, 11.77, 21.646], [4.44, 9.107, 21.646], [9.236, 11.77, 21.646], [4.44, 5.111, 23.868], [7.318, 5.111, 23.868], [6.359, 7.775, 23.868], [5.399, 10.438, 23.868], [9.236, 7.775, 23.868], [8.277, 10.438, 23.868]]}, "notes_on_the_results": {"warnings": ["The ceramic's top, from which the height is taken, is at its highest O, and 0.23 Å above the bare face's. Of the atoms in its outer 1 Å, 2 of 4 O have risen by 0.22 to 0.23 Å, 1 of 4 O has sunk by 0.64 Å and 2 of 2 Ca have sunk by 0.11 to 0.46 Å. The rest have kept their heights within 0.1 Å."]}, "run_times": ["search of a film's placings with PET-MAD (64 atoms): 73 s on 16 vCPUs (AMD EPYC).", "r²SCAN+rVV10 relaxation of a slab, 5 runs (24 to 64 atoms): 43 to 435 s each on 16 vCPUs (AMD EPYC, Intel Xeon).", "r²SCAN+rVV10 levels of a slab (64 atoms): 38 s on 16 vCPUs (AMD EPYC)."]}